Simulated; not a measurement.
{"formula": "Rb2IrCl2F4", "space_group": "C2/m", "property": "magnetic ground state among collinear orders", "method": {"name": "r²SCAN", "program": "The DFT code, and the DFT code for spin–orbit coupling, in r²SCAN's locally collinear form", "known_error": "On insulators without a U in our tests, it told rightly whether a magnet has a net moment or is an antiferromagnet in 124 of 135, missed measured ordered moments by 0.4 μB on average, and gave an order to 9 of 22 that really have none. Its competing phases and elements may have used any of our builds. Put on one zero, their energies agreed within 0.13 meV per atom in nine of ten, but about one magnetic run in fifty ended in another state."}, "notes": ["The moments are spins alone, and a site's is that within a sphere whose radius is about 0.4 of its atom's shortest bond. That holds only a third to three quarters of a 4d or 5d ion's spin.", "The values with spin–orbit coupling rest on a further run, with no atom moved and the spins started along c. All the others leave it out.", "The magnetic orders were compared without spin–orbit coupling, which is strong on Ir, and can change which is lowest."], "caution": "Some of these results are doubtful; see the notes after them.", "structure": {"cell": {"a": 11.791, "b": 6.257, "c": 5.117, "beta": 92.41}, "sites": [["Rb", "4i", 0.3604, 0, 0.3235], ["Ir", "2a", 0, 0, 0], ["Cl", "4i", 0.1779, 0, 0.8128], ["F", "8j", 0.0545, 0.2255, 0.2322]], "relaxed_in": "r²SCAN", "starting_structure": "a calculated one from the Alexandria database"}, "values": {"magnetic_order": "antiferromagnetic", "kind_of_order_is_decided_in_this_method": false, "net_moment_μB_per_formula_unit": 0.0, "site_moments_μB": {"Ir": [0.52, -0.52], "F": [0.06, -0.06]}, "with_spin_orbit": {"sizes_of_spin_moments_μB": {"Ir": 0.34}}, "without_it_on_the_same_k_points": {"sizes_of_spin_moments_μB": {"Ir": 0.52}}, "list_of_orders": [{"order": "the ground state's order (spins opposed in none of the Ir–Ir pairs at 5.12 Å, all at 6.26 Å and half at 6.67 Å)", "energy_meV_per_magnetic_atom": -0.4}, {"order": "spins opposed in all of the Ir–Ir pairs at 5.12 Å, all at 6.26 Å and half at 6.67 Å", "energy_meV_per_magnetic_atom": 0.0}, {"order": "parallel spins", "energy_meV_per_magnetic_atom": 0}, {"order": "spins opposed in none of the Ir–Ir pairs at 5.12 Å, none at 6.26 Å and all at 6.67 Å", "energy_meV_per_magnetic_atom": 0.0}]}, "ground_state": {"method": "r²SCAN", "program": "The DFT code, and the DFT code for spin–orbit coupling, in r²SCAN's locally collinear form", "energy_above_hull_meV_per_atom": 32}, "notes_on_the_results": {"notes": ["By their coarse meshes of k-points, the list's energies can be several meV off.", "The lowest orders that were compared lie within 1 meV per magnetic atom of each other, so in this method the crystal would order only below about 10 K, if at all, unless other pairs of spins couple more strongly.", "The magnetic order is undecided, since the lowest states are too close to rank with confidence. One of them has a net moment of 1.0 μB per formula unit, and the values are for another. Spins are parallel out to 5.12 Å, and opposed in all of the Ir–Ir pairs at 6.26 Å and in half at 6.67 Å. The spins form alternating (110) layers, 5.5 Å apart.", "This is the lowest state found from seven collinear starts. The list's distances and energies, per Ir, are from rougher runs with fewer k-points, on the structure relaxed from parallel spins. With the full k-points, and relaxed only where that promised a gain, this state lies 0.4 meV per Ir below parallel spins. Relaxing this order promised next to no gain, so its structure is the one to which the parallel start relaxed. The gap depends on the order: in r²SCAN and on the same k-points, another state, with a net moment of 1.0 μB per formula unit, has a gap that is 0.10 eV narrower. The list leaves out further states, from +0.4 up.", "Without a U, the gap in r²SCAN of a compound with moments on an open d shell can be several times too narrow.", "The two runs' gaps are 0.81 eV with the coupling and 0.80 eV without it, and the gap that is given adds that change to the ground state's own. The spins' common axis was held where it started, and another may be lower in energy.", "With spin–orbit coupling, Ir's spin density can point many ways within each atom, and r²SCAN has no unique form for that. The run with it takes the locally collinear form, which follows the spin's direction at each point. The gap and Ir's spin can depend strongly on that choice, and on the code. The projected form, which is the DFT code's default and takes only the spin along one axis, tends to give narrower gaps, and the multicollinear form wider ones. None is known to be the most accurate.", "The integral of the spin density's size, whatever its direction, is 1.08 μB per formula unit with the coupling and 1.09 without it."]}}